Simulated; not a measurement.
{"formula": "Pd7AlGe2", "space_group": "I4/mmm", "property": "electric field gradients and quadrupole couplings", "method": {"name": "r²SCAN", "program": "our DFT code", "known_error": "In our tests on 74 crystals, 83 quadrupole couplings of various elements lay typically 10% from the measured ones, and within 25% four times in five, though small ones can be far off."}, "notes": ["The gradients are for atoms at rest. Vzz is the tensor's principal value of largest size. A coupling is the size of eQVzz/h, for the isotope's tabulated quadrupole moment Q (Stone, IAEA, INDC(NDS)-0833, 2021). A site's number counts its element's sites in the structure's order."], "caution": "Some of these results are doubtful; see the notes after them.", "values": {"sites": {"Pd1": {"Vzz_1e21_V_per_m2": -4.32, "asymmetry": 0.0, "isotope": "105Pd", "quadrupole_coupling_size_MHz": 69.0, "highest_NQR_line_MHz": 20.7}, "Pd2": {"Vzz_1e21_V_per_m2": 1.17, "asymmetry": 0.0, "isotope": "105Pd", "quadrupole_coupling_size_MHz": 18.7, "highest_NQR_line_MHz": 5.62}, "Pd3": {"Vzz_1e21_V_per_m2": -3.42, "asymmetry": 0.64, "isotope": "105Pd", "quadrupole_coupling_size_MHz": 54.6, "highest_NQR_line_MHz": 15.3}, "Al": {"Vzz_1e21_V_per_m2": -0.42, "asymmetry": 0.0, "Vzz_axis": "along c", "isotope": "27Al", "quadrupole_coupling_size_MHz": 1.49, "highest_NQR_line_MHz": 0.448}, "Ge": {"Vzz_1e21_V_per_m2": -0.92, "asymmetry": 0.0, "isotope": "73Ge", "quadrupole_coupling_size_MHz": 4.35, "highest_NQR_line_MHz": 0.725}}}, "structure": {"cell": {"a": 4.002, "c": 19.489}, "sites": [["Pd", "2a", 0, 0, 0], ["Pd", "4d", 0, 0.5, 0.25], ["Pd", "8g", 0, 0.5, 0.096], ["Al", "2b", 0, 0, 0.5], ["Ge", "4e", 0, 0, 0.1713]], "relaxed_in": "r²SCAN", "starting_structure": "a guess, made by putting other elements into a known structure and scaling its cell"}, "ground_state": {"method": "r²SCAN", "program": "our DFT code", "energy_above_hull_meV_per_atom": 33, "magnetic_order": "none"}, "notes_on_the_results": {"notes": ["By Löwdin's projections, Al's p orbital along the axis of Vzz holds 0.73 electrons, and the two across it 0.68 each on average. These counts move charge from anions to cations, so they compare only between sites with like neighbours, and to about 0.03 electron. In our tests an imbalance of under 0.2 electron followed the gradient poorly.", "The gradient at Pd1, Pd2 and Pd3 is what is left of large parts that cancel. In our repeats of gradients over 0.3 × 10²¹ V/m² that passed our other checks, our DFT code's and VASP's sizes differed by over a quarter at 3 of 36 sites of Pd and 12 of 55 of Pt.", "At Pd1, Pd2, Pd3 and Ge, a coarser mesh of k-points may change the gradient by up to a quarter, or by 0.04 × 10²¹ V/m² where it is small."]}, "run_times": {"this_property": ["Our DFT code, r²SCAN single point with electric field gradients, 2 runs (10 atoms): 12 s (1,600 k-points) and 15 s (2,700 k-points) on 16 vCPUs (AMD EPYC).", "Our DFT code, r²SCAN single point (10 atoms, 576 k-points): 23 s on 4 vCPUs (AMD EPYC).", "Together these used 8.7 vCPU-minutes."]}}